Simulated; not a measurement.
{"series": "Capture at the levels of Nb_Hf in monoclinic HfO₂", "what_changes": "the charge", "about": "These values are gathered from the members' own records, and the series may have further members that aren't given here. A pair of members is compared in the methods that have both. The methods disagree on it if two put it in opposite orders, each by more than any stated margin, and it's otherwise too close to tell if one is within that margin. Signs are counted likewise. A percentage is null where the mean size is within the margin. Agreement between methods doesn't show that they're right.", "quantities": [{"quantity": "the level above the valence band, in eV", "methods_and_checks": ["DFT, in supercells of 120 to 224 sites, with the screened hybrid HSE06, r²SCAN with 1/ε∞ of exact exchange (DD-r²SCAN), the middle-range hybrid HISS and plain r²SCAN. Each has its own band edges and its own curves, along the line between the two charges' minima. A small v is a vacancy. HSE06's levels passed their lab check, missing 55 measured ones, mostly in Si, Ge and GaN, by 0.13 eV on average (10% of the gap), while HISS's and r²SCAN's failed it. HSE06's differences within a host missed by 0.14 eV, nearly their own mean size, its only three in oxides were about 0.4 eV too shallow, and no gate oxide or silicon nitride was checked."], "members": [{"member": "(+1/0)", "HSE06": 3.76, "DD-r²SCAN": 4.12, "HISS": 4.12, "r²SCAN": 3.14}, {"member": "(0/-1)", "HSE06": 4.53, "DD-r²SCAN": 4.87, "HISS": 5.04, "r²SCAN": 3.76}], "agreement": {"margin": 0.03, "all methods": {"on_each_member's_sign": {"agree": 2, "disagree": 0}, "on_each_pair's_order": {"disagree": 0}}, "DD-r²SCAN against HSE06": {"on_each_member's_sign": {"agree": 2, "disagree": 0}, "on_each_pair's_order": {"disagree": 0}, "mean_difference": 0.35, "mean_absolute_difference_as_percent_of_the_mean_size": 8.4, "mean_absolute_difference_in_changes_between_members_as_percent_of_their_mean_size": 2.6}, "HISS against HSE06": {"on_each_member's_sign": {"agree": 2, "disagree": 0}, "on_each_pair's_order": {"disagree": 0}, "mean_difference": 0.435, "mean_absolute_difference_as_percent_of_the_mean_size": 10.5, "mean_absolute_difference_in_changes_between_members_as_percent_of_their_mean_size": 19.5}, "r²SCAN against HSE06": {"on_each_member's_sign": {"agree": 2, "disagree": 0}, "on_each_pair's_order": {"disagree": 0}, "mean_difference": -0.695, "mean_absolute_difference_as_percent_of_the_mean_size": 16.8, "mean_absolute_difference_in_changes_between_members_as_percent_of_their_mean_size": 19.5}}}, {"quantity": "the mean of the two charges' relaxation energies, in eV", "methods_and_checks": ["DFT, in supercells of 120 to 224 sites, with the screened hybrid HSE06, r²SCAN with 1/ε∞ of exact exchange (DD-r²SCAN), the middle-range hybrid HISS and plain r²SCAN. Each has its own band edges and its own curves, along the line between the two charges' minima. A small v is a vacancy. These missed their lab check: 20 in HSE06, mostly in GaN, were too large by 0.17 eV on average (53% of their mean), as an offset and not a factor, though changes within a host were good to 28%."], "members": [{"member": "(+1/0)", "HSE06": 0.92, "DD-r²SCAN": 0.96, "HISS": 1.01, "r²SCAN": 0.84}, {"member": "(0/-1)", "HSE06": 0.91, "DD-r²SCAN": 0.96, "HISS": 1.01, "r²SCAN": 0.8}], "agreement": {"margin": 0.03, "all methods": {"on_each_member's_sign": {"agree": 2, "disagree": 0}, "on_each_pair's_order": {"agree": 0, "disagree": 0}}, "DD-r²SCAN against HSE06": {"on_each_member's_sign": {"agree": 2, "disagree": 0}, "on_each_pair's_order": {"agree": 0, "disagree": 0}, "mean_difference": 0.045, "mean_absolute_difference_as_percent_of_the_mean_size": 4.9, "mean_absolute_difference_in_changes_between_members_as_percent_of_their_mean_size": null}, "HISS against HSE06": {"on_each_member's_sign": {"agree": 2, "disagree": 0}, "on_each_pair's_order": {"agree": 0, "disagree": 0}, "mean_difference": 0.095, "mean_absolute_difference_as_percent_of_the_mean_size": 10.4, "mean_absolute_difference_in_changes_between_members_as_percent_of_their_mean_size": null}, "r²SCAN against HSE06": {"on_each_member's_sign": {"agree": 2, "disagree": 0}, "on_each_pair's_order": {"agree": 0, "disagree": 0}, "mean_difference": -0.095, "mean_absolute_difference_as_percent_of_the_mean_size": 10.4, "mean_absolute_difference_in_changes_between_members_as_percent_of_their_mean_size": null}}}, {"quantity": "the classical barrier to capturing an electron, in eV, where the level is in the gap and the curves give one under 2.5", "methods_and_checks": ["DFT, in supercells of 120 to 224 sites, with the screened hybrid HSE06, r²SCAN with 1/ε∞ of exact exchange (DD-r²SCAN), the middle-range hybrid HISS and plain r²SCAN. Each has its own band edges and its own curves, along the line between the two charges' minima. A small v is a vacancy. These missed their lab check: half of 16 in HSE06 were 0.12 to 2.3 eV where the measured activation energy is under 0.09, so a high one doesn't show that the real capture is slow."], "members": [{"member": "(+1/0)", "note": "HSE06's and r²SCAN's rest on an extended curve."}, {"member": "(0/-1)", "note": "r²SCAN's rests on an extended curve.", "HSE06": 0.03, "HISS": 0.07, "r²SCAN": 0.0}]}]}